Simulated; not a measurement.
{"formula": "RbTmO2", "space_group": "R-3m", "property": "point defect", "of": {"defect": "C on O's site"}, "method": {"name": "HSE06 supercell at one k-point, with the atoms held where r²SCAN left them after a search in PBEsol, and corrected for its size", "program": "VASP 6.6.1, with our DFT code for the band gap and the permittivities, and pydefect 0.10.1 for the correction"}, "notes": ["Charges from +4 to −2 were calculated, in a supercell of 48 atoms whose images lie 9.6 Å apart. There, at one mean-value k-point, away from Γ, VASP relaxed 26 defect structures with PBEsol, and then, with r²SCAN, the best at each charge that the defect held. A relaxation stops, often at its first step in the second functional, once it is predicted to gain under 4 meV more in the first or 8 meV in the second, and that gain is counted. One that runs out of steps may have up to 50 meV left. The size correction (after Kumagai and Oba) uses a static permittivity of 9.8 to 15.9 by axis.", "The remaining notes are on the crystal's structure and ground state.", "Tm is calculated as trivalent, with its 4f electrons held in the core, so their moment and levels are left out. Its PAW file is pslibrary's, regenerated with an added f projector that was set by agreement with VASP.", "Tm's empty 4f level may really lie below the conduction band, and narrow the gap.", "The gap in r²SCAN is usually too narrow, unless a real 4f level lies inside it."], "caution": "Some of these results are doubtful; see the notes after them.", "structure": {"cell": {"a": 3.413, "c": 19.455}, "sites": [["Rb", "3a", 0, 0, 0], ["Tm", "3b", 0, 0, 0.5], ["O", "6c", 0, 0, 0.2244]], "relaxed_in": "r²SCAN", "starting_structure": "a measured one from the Crystallography Open Database"}, "values": {"host_band_gap_eV": 5.16, "stable_charges": [4, 0, -1, -2], "further_charges_may_be_stable": true, "transition_levels": [{"charges": "+4/0", "above_valence_band_eV": 2.32, "below_conduction_band_eV": 2.84}, {"charges": "0/-1", "above_valence_band_eV": 3.5, "below_conduction_band_eV": 1.66}, {"charges": "-1/-2", "above_valence_band_eV": 4.23, "below_conduction_band_eV": 0.93}]}, "ground_state": {"method": "r²SCAN", "program": "our DFT code", "energy_above_hull_meV_per_atom": 0, "magnetic_order_without_4f_moments": "none"}, "notes_on_the_results": {"notes": ["VASP then ran HSE06 on eight of the defect's structures and on the perfect cell, with the atoms held. Those are the states that were stable in r²SCAN or might become so, and the hybrid hasn't tested any other charge. The valence-band top is the perfect cell's highest level, moved by r²SCAN's step from its k-point to the true top, and the gap of 5.2 eV is HSE06's by our DFT code. The 4f electrons of Tm are held in the core, so any band edge, level or trapping that they would bring is left out.", "As the Fermi level rises through the gap, the defect's charge goes from +4 to 0, then −1, then −2. (+4/0) lies 2.32 eV above the valence-band top and 2.84 eV below the conduction-band bottom. It takes more than one electron at once (negative U), and there the charge +3 lies 0.96 eV higher, +2 lies 0.77 eV higher and +1 lies 0.41 eV higher. (0/−1) lies 3.50 eV above the valence-band top and 1.66 eV below the conduction-band bottom. (−1/−2) lies 4.23 eV above the valence-band top and 0.93 eV below the conduction-band bottom.", "Counting from the valence-band top, the study from r²SCAN's energies, in the same gap, has (+4/0) at 2.15 eV; (0/−1) at 3.49 eV; (−1/−2) at 4.24 eV.", "At a charge of −2, it has 3 Tm at 2.26 Å and 3 Rb at 2.87 Å, where O had 3 Tm at 2.27 Å and 3 Rb at 2.89 Å. At a charge of −1, with one unpaired electron and 76% of the atoms' spin on one C and one Tm, it has 3 Tm at 2.26 to 2.36 Å and 3 Rb at 2.81 to 2.89 Å, where O had 3 Tm at 2.27 Å and 3 Rb at 2.89 Å. At a charge of 0, with two unpaired electrons and 56% of the atoms' spin on one C, it has 3 Tm at 2.43 to 2.45 Å and 3 Rb at 2.81 to 2.87 Å, where O had 3 Tm at 2.27 Å and 3 Rb at 2.89 Å. At a charge of +4, it has 3 O at 1.45 Å and 3 Tm at 2.39 Å, where O had 3 Tm at 2.27 Å and 3 Rb at 2.89 Å (of which 3 Rb are now 4.44 to 4.47 Å away), and lies 1.8 Å off the site.", "No charge more positive than +4 was calculated, though it may reach one, so a level may be missing. Each charge's spin was chosen at a k-point that splits degenerate levels, and in PBEsol unless another came close there, so a higher one may be the true one. Only the nearest neighbours are listed, so longer bonds may be left out.", "HSE06 often makes so wide a gap too narrow, by a few tenths of an eV or, in the widest, by over 2 eV, so levels may lie further from one edge or both than is given, and one just inside the true gap may be missed.", "Another form of this crystal is 2 meV per atom lower, so this one may be unstable to a distortion that this supercell can't hold."], "on_the_method": {"known_error": "Only two deep acceptors' levels were checked, which were 0.06 and 0.13 eV deeper than measured."}}, "run_times": {"this_property": ["Our DFT code, r²SCAN single point (4 atoms, 196 k-points): 5 s on 4 vCPUs (Intel Xeon).", "Our DFT code, HSE06 single point with band energies (4 atoms, 100 k-points, bands at 1 k-point): 30 s on 16 vCPUs (Intel Xeon).", "Our DFT code, r²SCAN single point with band energies (4 atoms, 432 k-points, bands at 4 k-points): 6 s on 4 vCPUs (Intel Xeon).", "Our DFT code, r²SCAN DFPT Γ-point phonons, permittivity and Born charges with their ground state (4 atoms, 196 k-points, 256-point k-mesh for the field's response in a reduced basis, 672-point k-mesh for the sum of the electric susceptibility): 2.7 min on 4 vCPUs (Intel Xeon).", "pydefect, finite-size charge corrections, 39 runs: 2 to 3 s each on 4 vCPUs, summing to 89 s.", "Its runs, timed or not, include those on the perfect crystal, and the semilocal search for the defect's structures."]}}